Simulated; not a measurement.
{"what": "the Si 2p and O 1s XPS lines at a defect", "defect": "a dangling bond on Si, backed by three Si", "place": "0.7 Å into the Si from interface 1, the upper (001) face of Si under SiO₂", "stack": "Al-doped HfO₂/SiO₂ on Si(001)", "series": ["XPS lines: the dangling bonds of one stack, in a stack of Al-doped HfO₂/SiO₂ on Si(001)"], "model": "The clean cell has 290 atoms and is 10.9 × 10.9 Å in the plane. It repeats 16 Å of Si, 6 Å of amorphous SiO₂, 11 Å of amorphous HfO₂ and 5 Å of amorphous SiO₂, with no vacuum. The cell is a periodic stack of 16 Å of Si(001), at its own r²SCAN lattice in the plane, and 11 Å of amorphous HfO₂, of about 9.2 g/cm³, with 6 Å of amorphous SiO₂ between them on each side. Two Al atoms (1.7×10¹⁴ cm⁻²) lie at each interface of the SiO₂ with the HfO₂, as a dipole layer. The channel's two faces have 24 Si–O and 4 Si–H bonds, and 2 Si–Si between their own atoms. The film has just enough oxygen to close every shell. The learned potentials NEP89 and PET-MAD melted the film and cooled it over about 160 ps, with restraints that kept the faces' chosen bonds, the layers and a small dipole, and kept it from crystallising. It was chosen from several such quenches for a clean gap and a weak field in the channel, in r²SCAN. r²SCAN made and undid 24 defects in it, to let it settle, and relaxed its atoms and its period. A real interface has many local structures, and this is only one model.", "method": "XPS binding energies by ΔSCF in VASP 6.6.1, with plane waves to 420 eV and PAW potentials, in the screened hybrid HSE06, the meta-GGA r²SCAN and the GGA PBEsol, each self-consistent. A binding energy is the total energy with one core electron taken from one atom, less the ground state's, with the atoms held. The valence electrons relax about the hole. The hole is spherical and has no spin, and the other core electrons are frozen, so there are no multiplets, spin–orbit splittings, satellites or widths. The structures were relaxed beforehand in our DFT code's HSE06. The runs have the one k-point (¼, ¼, ¼). The electron leaves the cell, and the hole's periodic images are removed by this study's own solution of Komsa and Pasquarello's model, with the layers' calculated optical permittivities. That leaves a lone hole at its nearest interface, with the thick layer on each side going on for ever, and with any layer of under 8.5 Å between them as it is. No layer has free carriers. The defect has the lowest form that a search found near its site, from starts that were built by rule or proposed by learned potentials. It's named as it was built, and its bonds show what it became. Only a few of the added and near atoms have a hole. Most near ones were picked for a bond to an added atom or for the largest change of their potential in our DFT code, so they aren't typical. Each charge has the spin that a search for lower electronic states found in our DFT code, and keeps it with the hole. Of the charges that stayed at the defect, those given are up to three that HSE06 has lowest as the Fermi level crosses the gap of Si, with the one at its top, and the neutral one of a bare O vacancy. None under −4 was tried, and those over +4 only for some impurities and added protons. The defect's own images are removed by that model too, with static permittivities, and its cell is lined up with the clean stack at the far atoms. The PAW files are Al_GW, H, Hf_sv_GW, O and Si_GW. VASP's warning from BRMIX comes once, as a charged cell's run starts from neutral atoms' densities, and is harmless there. Where mixing didn't settle, a run went on by direct minimisation, and any error from FEXCP is that first try's.", "known_errors": "Against measurements, this study's HSE06 values (r²SCAN's at metals) were off on average by 0.32 eV (28.4%) in 55 shifts of atoms at interfaces or defects (with the right sign in 50 of the 51 of 0.3 eV or more), 0.33 eV (12.1%) in 16 shifts between layers (with the right sign in 16 of the 16 of 0.3 eV or more) and 0.42 eV (42% of a typical shift of 1 eV) in 38 lines counted from another element's or from a metal's Fermi level. Our marks are 25% with nine right signs in ten for each of the first two groups, and 0.5 eV for the third. By those, the first misses. Without GeO₂'s values, whose miss led us to change Ge's PAW file, the first group was 0.29 eV (26.6%) off, and the first misses. 49 more measured values have no calculated one. A measured peak's assignment to a bonding is itself often inferred, and some were measured on another shell, as Ga's and Ge's 3d. Of the shifts in the first two groups, Si's 36 were 0.20 eV (10.8%) off; O's 12 were 0.50 eV (32.1%) off. As a test of the frozen core, HSE06's shifts between gas molecules were set against all-electron ΔSCF in PySCF: Si 2p was, on average over 5 shifts, 0.26 eV (12%) too large; O 1s was, on average over 15 shifts, 0.02 eV (1%) off. In r²SCAN, a cell of twice the area moved six shifts in three clean stacks by up to 0.04 eV (4% of a shift of 1 eV), and a 4 × 4 mesh of k-points by up to 0.01. A shift between two layers includes this model's interface dipole. Its error can only be judged from the band offsets, which have the functional's own error too. Over this study's defects the size checks average 0.02, 0.03 and 0.07 eV at charges 0, ±1 and ±2 (about 9, 3 and 6% of the initial-state changes), though far-reaching forms have none. At ±3 and ±4, where few have one, the correction for the defect's images averages 0.4 eV (25%). No higher charge has one, so those are the least sure. ", "notes": ["An unpaired electron splits the lines of the atoms that it lies on, and the values are of the mean.", "A hole and its periodic images can pull an empty level under the filled ones, and the lowest state then has electrons in that level, which sudden photoemission need not put there. Where that happened or was likely, or the run didn't settle, the value is instead that of the state which direct minimisation reaches from the ground state's orbitals, with no empty bands, of which VASP warns. That is so in r²SCAN and PBEsol for O247 in the clean stack, O225 in the clean stack and O262 in the clean stack.", "No value is given where it wasn't run, as r²SCAN's hole had drawn electrons into an empty level. That is so in HSE06 for Si96 in charge +1 and Si96 in charge 0.", "No value is given where the hole pulls an empty level under the filled ones, and draws electrons into it, which sudden photoemission need not do. That is so in r²SCAN and PBEsol for Si96 in charge +1 and Si96 in charge 0."], "conventions": "A shift is positive where the binding energy is higher, and counts from a layer's mean line in the clean stack: Si 2p from that of the Si and O 1s from that of the amorphous SiO₂ between interfaces 1 and 2. A mean line is that of the layer's regular inner atoms, with their mean initial state and the mean screening of up to three of them. A shift's initial-state part is that of the core's Kohn–Sham level in the ground state, and its final-state part is the rest, which comes from how the hole is screened. Each binding energy is calculated as a difference from the same line in a gas, and put on an absolute scale by the measured Si 2p at 107.3 eV in SiH₄ (as given in Ozaki, arXiv:1607.05544, 2016) and O 1s at 539.9 eV in H₂O (as given in Huang, J. Chem. Theory Comput., 20, 7990, 2024). A shift uses no measured value. The valence edge of Si is its bulk's, at the layer's middle in the clean stack, in each functional's own bands, and a crystal's includes spin–orbit coupling. Its distance from this cell's last filled level is our DFT code's, with r²SCAN's for PBEsol. A measurement from the Fermi level is higher by that level's height over the edge. An IAO charge is an atom's charge in our DFT code's intrinsic atomic orbitals, in HSE06, without the hole. Atoms keep their numbers in the clean stack. A depth counts from the plane that divides two layers, which an interface's own atoms can lie on either side of. Interface 1 is the upper (001) face of Si under SiO₂. Interface 2 is the first interface of SiO₂ with HfO₂. Interface 3 is the second interface of SiO₂ with HfO₂. Interface 4 is the lower (001) face of Si under SiO₂. Added atoms follow the last. A change is an atom's binding energy with the defect, less its own in the clean stack. Places in Å count from the defect's centre, with z across the layers. A size check is what a cell of twice the area, relaxed again, would add to a line's initial-state part, going by the potential at that atom in our DFT code's HSE06. The values don't include it.", "mean_lines_of_the_clean_stack": [{"line": "Si 2p", "layer": "Si", "inner_atoms": 64, "of_which_a_hole_counts_in_the_mean": 1, "shift_eV": "the zero", "Si 2p binding energy from the valence edge of Si, eV": {"HSE06": 99.14, "r²SCAN": 99.28, "PBEsol": 99.59}, "standard_deviation_of_their_initial_state_shifts_in_PBEsol_eV": 0.08, "slope_of_the_layer's_initial_state_shifts_along_z_in_PBEsol_eV_per_nm": -0.09, "part of the line that is screening by the other layers, in the continuum model, eV": 0.02}, {"line": "Si 2p", "layer": "amorphous SiO₂ between interfaces 1 and 2", "inner_atoms": 9, "of_which_a_hole_counts_in_the_mean": 3, "shift_eV": {"HSE06": 3.48, "r²SCAN": 3.59, "PBEsol": 3.23}, "Si 2p binding energy from the valence edge of Si, eV": {"HSE06": 102.62, "r²SCAN": 102.87, "PBEsol": 102.82}, "standard_deviation_of_their_initial_state_shifts_in_PBEsol_eV": 0.15, "slope_of_the_layer's_initial_state_shifts_along_z_in_PBEsol_eV_per_nm": 0.28, "part of the line that is screening by the other layers, in the continuum model, eV": -0.55}, {"line": "O 1s", "layer": "amorphous SiO₂ between interfaces 1 and 2", "inner_atoms": 15, "of_which_a_hole_counts_in_the_mean": 3, "shift_eV": "the zero", "O 1s binding energy from the valence edge of Si, eV": {"HSE06": 531.89, "r²SCAN": 532.21, "PBEsol": 532.38}, "standard_deviation_of_their_initial_state_shifts_in_PBEsol_eV": 0.19, "slope_of_the_layer's_initial_state_shifts_along_z_in_PBEsol_eV_per_nm": 0.28, "part of the line that is screening by the other layers, in the continuum model, eV": -0.5}, {"line": "O 1s", "layer": "amorphous HfO₂", "inner_atoms": 29, "of_which_a_hole_counts_in_the_mean": 3, "shift_eV": {"HSE06": -0.98, "r²SCAN": -1.03, "PBEsol": -0.97}, "O 1s binding energy from the valence edge of Si, eV": {"HSE06": 530.91, "r²SCAN": 531.18, "PBEsol": 531.4}, "standard_deviation_of_their_initial_state_shifts_in_PBEsol_eV": 0.23, "slope_of_the_layer's_initial_state_shifts_along_z_in_PBEsol_eV_per_nm": 0.3, "part of the line that is screening by the other layers, in the continuum model, eV": 0.01}, {"line": "Si 2p", "layer": "amorphous SiO₂ between interfaces 3 and 4", "inner_atoms": 11, "of_which_a_hole_counts_in_the_mean": 3, "shift_eV": {"HSE06": 4.02, "r²SCAN": 4.1, "PBEsol": 3.7}, "Si 2p binding energy from the valence edge of Si, eV": {"HSE06": 103.16, "r²SCAN": 103.38, "PBEsol": 103.29}, "standard_deviation_of_their_initial_state_shifts_in_PBEsol_eV": 0.36, "slope_of_the_layer's_initial_state_shifts_along_z_in_PBEsol_eV_per_nm": -0.41, "part of the line that is screening by the other layers, in the continuum model, eV": -0.6}, {"line": "O 1s", "layer": "amorphous SiO₂ between interfaces 3 and 4", "inner_atoms": 17, "of_which_a_hole_counts_in_the_mean": 3, "shift_eV": {"HSE06": 0.17, "r²SCAN": 0.14, "PBEsol": 0.11}, "O 1s binding energy from the valence edge of Si, eV": {"HSE06": 532.05, "r²SCAN": 532.35, "PBEsol": 532.49}, "standard_deviation_of_their_initial_state_shifts_in_PBEsol_eV": 0.29, "slope_of_the_layer's_initial_state_shifts_along_z_in_PBEsol_eV_per_nm": -0.41, "part of the line that is screening by the other layers, in the continuum model, eV": -0.64}], "the_same_atoms_in_the_clean_stack": [{"atom": "Si96", "place": "0.6 Å into the Si from interface 1", "bonds_angstrom": {"H107": 1.479, "Si87": 2.331, "Si88": 2.343, "Si95": 2.393}, "iao_charge": 0.07, "Si 2p shift, eV": {"HSE06": -0.08, "r²SCAN": -0.05, "PBEsol": -0.09}, "parts_of_PBEsol's_shift_eV": {"initial_state": -0.32, "final_state": 0.23}}, {"atom": "O106", "place": "1.0 Å into the amorphous SiO₂ from interface 1", "bonds_angstrom": {"Si189": 1.602, "Si95": 1.64}, "bond_angles_degrees": [153], "iao_charge": -0.9, "O 1s shift, eV": {"HSE06": -0.67, "r²SCAN": -0.67, "PBEsol": -0.65}, "parts_of_PBEsol's_shift_eV": {"initial_state": 0.05, "final_state": -0.7}}], "with_the_defect": [{"charge": "+1", "net_spin_moment_mu_B": 0, "Fermi levels at which our DFT code's HSE06 has it lowest of the charges that stayed at the defect, in eV over the valence edge of Si where that layer comes nearest, in a gap of 1.13 eV": [0.0, 0.02], "place": "1.0 Å into the Si from interface 1", "atoms_with_a_hole": [{"atom": "Si96", "which": "0.0 Å from the defect's centre", "place": "1.0 Å into the Si from interface 1", "bonds_angstrom": {"Si87": 2.276, "Si88": 2.31, "Si95": 2.396}, "bond_angles_degrees": [113, 117, 121], "iao_charge": 0.22, "size_check_eV": -0.02}, {"atom": "O106", "which": "3.3 Å from the defect's centre", "place": "1.0 Å into the amorphous SiO₂ from interface 1", "bonds_angstrom": {"Si189": 1.618, "Si95": 1.621}, "bond_angles_degrees": [152], "iao_charge": -0.89, "O 1s shift, eV": {"HSE06": -0.36, "r²SCAN": -0.6, "PBEsol": -0.68}, "parts_of_PBEsol's_shift_eV": {"initial_state": 0.36, "final_state": -1.04}, "change_eV": {"HSE06": 0.31, "r²SCAN": 0.07, "PBEsol": -0.03}, "parts_of_PBEsol's_change_eV": {"initial_state": 0.31, "final_state": -0.34}, "size_check_eV": 0.02}], "near_atoms_angstrom": {"Si96": [0.0, 0.0, 0.0], "Si87": [-0.81, 2.03, -0.63], "Si88": [2.0, -0.81, -0.83], "Si95": [-1.6, -1.72, 0.46], "Si79": [-2.08, 0.52, -2.06], "Si80": [0.69, -2.19, -2.26], "O106": [-1.59, -2.08, 2.04], "Si85": [-0.68, -3.44, -0.84], "Si84": [-3.48, -0.8, -0.63], "Si71": [-0.71, -0.79, -3.5], "Si78": [0.66, 3.3, -2.0], "Si91": [3.15, -2.43, 0.45], "Si93": [-2.52, 3.04, 0.72], "Si75": [3.37, 0.61, -2.1], "O98": [2.01, -3.46, 0.99], "O121": [0.51, 0.04, 4.1], "O99": [-3.58, 1.85, 1.08]}, "PBEsol's initial-state changes of the near atoms' lines, with no hole, eV": {"Si96 2p": 1.25, "Si87 2p": 0.57, "Si88 2p": 0.47, "Si95 2p": 0.41, "Si79 2p": 0.58, "Si80 2p": 0.34, "O106 1s": 0.31, "Si85 2p": 0.29, "Si84 2p": 0.28, "Si71 2p": 0.29, "Si78 2p": 0.26, "Si91 2p": 0.36, "Si93 2p": 0.28, "Si75 2p": 0.24, "O98 1s": 0.32, "O121 1s": 0.09, "O99 1s": 0.3}}, {"charge": "0", "net_spin_moment_mu_B": 1, "hirshfeld_spins_in_dft's_HSE06": {"Si96": 0.56}, "Fermi levels at which our DFT code's HSE06 has it lowest of the charges that stayed at the defect, in eV over the valence edge of Si where that layer comes nearest, in a gap of 1.13 eV": [0.03, 0.86], "place": "0.7 Å into the Si from interface 1", "atoms_with_a_hole": [{"atom": "Si96", "which": "0.0 Å from the defect's centre", "place": "0.7 Å into the Si from interface 1", "bonds_angstrom": {"Si87": 2.321, "Si88": 2.329, "Si95": 2.376}, "bond_angles_degrees": [108, 108, 114], "iao_charge": -0.04, "size_check_eV": -0.01}, {"atom": "O106", "which": "3.3 Å from the defect's centre", "place": "1.0 Å into the amorphous SiO₂ from interface 1", "bonds_angstrom": {"Si189": 1.601, "Si95": 1.638}, "bond_angles_degrees": [152], "iao_charge": -0.9, "O 1s shift, eV": {"HSE06": -0.7, "r²SCAN": -0.71, "PBEsol": -0.7}, "parts_of_PBEsol's_shift_eV": {"initial_state": 0.02, "final_state": -0.72}, "change_eV": {"HSE06": -0.03, "r²SCAN": -0.04, "PBEsol": -0.05}, "parts_of_PBEsol's_change_eV": {"initial_state": -0.03, "final_state": -0.02}, "size_check_eV": 0.0}], "near_atoms_angstrom": {"Si96": [0.0, 0.0, 0.0], "Si87": [-0.94, 1.87, -1.01], "Si88": [1.84, -0.86, -1.14], "Si95": [-1.65, -1.71, 0.11], "O106": [-1.76, -2.19, 1.67], "Si79": [-2.26, 0.53, -2.45], "Si80": [0.56, -2.2, -2.6], "Si85": [-0.8, -3.47, -1.2], "Si84": [-3.56, -0.84, -1.0], "O121": [0.39, -0.02, 3.79], "O264": [2.83, 0.05, 2.68], "Si91": [3.03, -2.48, 0.08], "Si93": [-2.61, 2.95, 0.32], "Si71": [-0.87, -0.81, -3.83], "Si78": [0.49, 3.23, -2.33], "O98": [1.9, -3.52, 0.62], "Si75": [3.21, 0.54, -2.44]}, "PBEsol's initial-state changes of the near atoms' lines, with no hole, eV": {"Si96 2p": 0.27, "Si87 2p": 0.1, "Si88 2p": 0.07, "Si95 2p": 0.0, "O106 1s": -0.03, "Si79 2p": 0.06, "Si80 2p": 0.03, "Si85 2p": -0.01, "Si84 2p": 0.0, "O121 1s": 0.0, "O264 1s": 0.01, "Si91 2p": 0.01, "Si93 2p": 0.0, "Si71 2p": 0.0, "Si78 2p": 0.01, "O98 1s": 0.01, "Si75 2p": 0.01}}, {"charge": "−1", "net_spin_moment_mu_B": 0, "Fermi levels at which our DFT code's HSE06 has it lowest of the charges that stayed at the defect, in eV over the valence edge of Si where that layer comes nearest, in a gap of 1.13 eV": [0.86, 1.13], "place": "0.3 Å into the Si from interface 1", "atoms_with_a_hole": [{"atom": "Si96", "which": "0.0 Å from the defect's centre", "place": "0.3 Å into the Si from interface 1", "bonds_angstrom": {"Si87": 2.354, "Si88": 2.366, "Si95": 2.392}, "bond_angles_degrees": [98, 98, 103], "iao_charge": -0.33, "Si 2p shift, eV": {"HSE06": -1.54, "r²SCAN": -1.49, "PBEsol": -1.29}, "parts_of_PBEsol's_shift_eV": {"initial_state": -1.24, "final_state": -0.05}, "change_eV": {"HSE06": -1.46, "r²SCAN": -1.44, "PBEsol": -1.19}, "parts_of_PBEsol's_change_eV": {"initial_state": -0.92, "final_state": -0.27}, "size_check_eV": 0.0}, {"atom": "O106", "which": "3.3 Å from the defect's centre", "place": "1.0 Å into the amorphous SiO₂ from interface 1", "bonds_angstrom": {"Si189": 1.589, "Si95": 1.662}, "bond_angles_degrees": [150], "iao_charge": -0.9, "O 1s shift, eV": {"HSE06": -1.21, "r²SCAN": -1.19, "PBEsol": -1.09}, "parts_of_PBEsol's_shift_eV": {"initial_state": -0.36, "final_state": -0.73}, "change_eV": {"HSE06": -0.54, "r²SCAN": -0.52, "PBEsol": -0.44}, "parts_of_PBEsol's_change_eV": {"initial_state": -0.41, "final_state": -0.03}, "size_check_eV": -0.03}], "near_atoms_angstrom": {"Si96": [0.0, 0.0, 0.0], "Si87": [-1.02, 1.65, -1.33], "Si88": [1.63, -0.93, -1.44], "Si95": [-1.65, -1.71, -0.23], "O106": [-1.88, -2.32, 1.3], "O121": [0.29, -0.14, 3.53], "O264": [2.74, -0.06, 2.36], "Si79": [-2.38, 0.42, -2.81], "Si80": [0.46, -2.3, -2.94], "Si91": [2.88, -2.56, -0.3], "Si93": [-2.69, 2.8, -0.06], "Si145": [1.75, 0.52, 3.47], "Si85": [-0.92, -3.55, -1.54], "Si84": [-3.64, -0.96, -1.35], "O248": [-1.48, 1.79, 3.28], "O98": [1.79, -3.64, 0.26], "Si78": [0.35, 3.08, -2.66]}, "PBEsol's initial-state changes of the near atoms' lines, with no hole, eV": {"Si96 2p": -0.92, "Si87 2p": -0.41, "Si88 2p": -0.42, "Si95 2p": -0.49, "O106 1s": -0.41, "O121 1s": -0.19, "O264 1s": -0.2, "Si79 2p": -0.38, "Si80 2p": -0.37, "Si91 2p": -0.33, "Si93 2p": -0.32, "Si145 2p": -0.14, "Si85 2p": -0.33, "Si84 2p": -0.34, "O248 1s": -0.16, "O98 1s": -0.31, "Si78 2p": -0.28}}], "agreement_of_the_functionals_on_the_changes": {"margin": 0.1, "all methods": {"on_each_atom's_sign": {"agree": 2, "disagree": 0, "too_close_to_tell": 2}, "on_each_pair's_order": {"agree": 5, "disagree": 0, "too_close_to_tell": 1}}, "r²SCAN against HSE06": {"on_each_atom's_sign": {"agree": 2, "disagree": 0, "too_close_to_tell": 2}, "on_each_pair's_order": {"agree": 6, "disagree": 0}, "mean_difference": -0.0525, "mean_absolute_difference_as_percent_of_the_mean_size": 12.4, "mean_absolute_difference_in_changes_between_atoms_as_percent_of_their_mean_size": 13.9}, "PBEsol against HSE06": {"on_each_atom's_sign": {"agree": 2, "disagree": 0, "too_close_to_tell": 2}, "on_each_pair's_order": {"agree": 5, "disagree": 0, "too_close_to_tell": 1}, "mean_difference": 0.0025, "mean_absolute_difference_as_percent_of_the_mean_size": 31.2, "mean_absolute_difference_in_changes_between_atoms_as_percent_of_their_mean_size": 33.5}}, "median minutes for one hole on 32 CPUs, with each functional starting from the last one's orbitals": {"PBEsol": 7.1, "r²SCAN": 9.5, "HSE06": 52.8}, "run_times": ["single points of the ground state in VASP, in PBEsol, then r²SCAN, then HSE06, 4 runs (289 to 290 atoms): 3,916 to 9,751 s each on 32 vCPUs (AMD EPYC).", "single points with a core hole in VASP, in PBEsol, then r²SCAN, then HSE06, 22 runs (289 to 290 atoms): 2,693 to 11,420 s each on 32 vCPUs (AMD EPYC, Intel Xeon).", "single points with a core hole and no empty bands in VASP, from PBEsol's ground state, in PBEsol, then r²SCAN, 3 runs (290 atoms): 857 to 1,631 s each on 32 vCPUs (AMD EPYC, Intel Xeon).", "single points with a core hole in VASP, in PBEsol, then r²SCAN, 2 runs (289 atoms): 1,942 to 2,350 s each on 32 vCPUs (AMD EPYC, Intel Xeon)."]}